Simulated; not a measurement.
{"formula": "Ba2Bi2O5", "space_group": "P2_1/c", "property": "large polarons", "method": {"name": "r²SCAN, by Fröhlich's model and Feynman's solution of it, from the band masses, the Born charges and the vibrations at Γ", "program": "dft", "known_error": "In our tests on six simple semiconductors and halides, the electrons' coupling lay within 20% of the value that follows from measurements in five (listed by Devreese, arXiv:cond-mat/0004497) and was half of it in CuCl (whose measured phonon we took from memory), and holes, edges of d or f bands and compounds of Pb, Bi or Po weren't tested."}, "notes": ["Spin–orbit coupling is left out. Where the edge is made of the p, d or f levels of Bi, it can change a mass severalfold, and the other values change with the mass.", "Masses are in electron masses, at the polar phonons' energy from each band edge, and α is the Fröhlich coupling. The model leaves out short-range forces, which can trap a carrier whatever its α.", "Here k is in the reciprocal vectors of the cell that is given.", "The remaining notes are on the crystal's structure and ground state.", "With spin–orbit coupling a gap in r²SCAN is usually too narrow, so it needn't be nearer the real one than the gap without."], "structure": {"cell": {"a": 7.415, "b": 7.545, "c": 6.166, "beta": 100.36}, "sites": [["Ba", "4e", 0.3662, 0.0758, 0.2245], ["Bi", "4e", 0.1295, 0.6199, 0.2298], ["O", "2a", 0, 0, 0], ["O", "4e", 0.3091, 0.7316, 0.961], ["O", "4e", 0.3139, 0.0875, 0.7569]], "relaxed_in": "r²SCAN", "starting_structure": "a calculated one from the Materials Project"}, "values": {"electron_frohlich_coupling": 2.61, "electron_polaron_binding_meV": 114, "electron_polaron_mass_m_e": 1.0, "hole_frohlich_coupling": 4.25, "hole_polaron_binding_meV": 190, "hole_polaron_mass_m_e": 4.6, "mean_longitudinal_polar_phonon_meV": 42}, "ground_state": {"method": "r²SCAN", "program": "dft", "energy_above_hull_meV_per_atom": 0, "magnetic_order": "none"}, "notes_on_the_results": {"notes": ["ε∞ is 4.76 and ε₀ is 36.8, and 1/ε∞ − 1/ε₀, as a mean over directions, is 0.179. The longitudinal polar modes that screen most lie between 16 and 76 meV. One mean stands for them only roughly.", "Electrons, at the zone-boundary point k = (0.5, 0, 0): the conductivity mass is 0.59, and α uses ⟨√m⟩² = 0.60. Summed over the polar modes, α is 2.61, and with a mean phonon of 42 meV the length √(ħ/2mω) is 12.2 Å. The polaron is bound by 114 meV, and its mass is 1.0.", "Holes, at Γ: the conductivity mass is 1.6, and α uses ⟨√m⟩² = 1.6. Summed over the polar modes, α is 4.25, and with a mean phonon of 42 meV the length √(ħ/2mω) is 7.5 Å. The polaron is bound by 190 meV, and its mass is 4.6. Another valley, 0.08 eV further from the gap, is left out.", "The remaining notes are on the crystal's structure and ground state.", "Without spin–orbit coupling, a wide gap in r²SCAN of an oxide of Bi is typically within about 10% of the measured edge of absorption."]}, "run_times": {"this_property": ["r²SCAN DFPT Γ-point phonons, permittivity and Born charges with their ground state (18 atoms, 48 k-points, 288-point k-mesh for the field's response in a reduced basis): 22 min on 16 vCPUs (AMD EPYC).", "r²SCAN single point with band energies, 2 runs (18 atoms, 36 k-points, bands at 105 k-points): 27 to 28 s each on 16 vCPUs (AMD EPYC).", "r²SCAN single point with band energies, 3 runs (18 atoms, 36 k-points): from 7 s (bands at 1 k-point) to 9 s (bands at 15 k-points) on 4 vCPUs (AMD EPYC), summing to 25 s.", "Together these used 6.0 vCPU-hours."]}}